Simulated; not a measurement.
{"formula": "RbUI2Br8", "space_group": "P-1", "property": "band gap", "method": {"name": "HSE06, without phonons or spin–orbit coupling", "program": "dft", "known_error": "We have no test on such magnets, and in our tests on four magnetic dioxides of actinides HSE06 missed the measured gap by 0.3 eV on average."}, "notes": ["Whether the gap is direct is judged in the zone of the magnetic cell, which is twice as large as the crystal's primitive cell and folds its bands.", "Spin–orbit coupling, which is left out, splits a partly filled f shell, and may change this gap markedly.", "The remaining notes are on the crystal's structure and ground state.", "A partly filled 5f shell has several states in r²SCAN, and a calculation can end in one that is up to 0.1 eV per atom above the lowest, with another gap and another ranking of the magnetic orders.", "The ground state's moments on uranium are the spins alone, without the orbital moments that spin–orbit coupling brings. The real moments on uranium, and their order, may be quite different, or they may vanish.", "r²SCAN puts the filled 5f levels of uranium too high and the empty ones too low, so the real gap may be much wider than r²SCAN's, as it was by 1.5 to 2 eV in our tests of three dioxides.", "r²SCAN+rVV10 can choose the wrong magnetic order, or give one to a crystal that really has none."], "caution": "The crystal's structure or ground state is in some doubt; see the notes after the results.", "values": {"band_gap_eV": 2.16, "gap_type": "indirect, but nearly direct", "least_direct_gap_eV": 2.18, "band_gap_with_spin_orbit_eV": null}, "structure": {"cell": {"a": 7.484, "b": 7.633, "c": 8.902, "alpha": 100.28, "beta": 88.7, "gamma": 117.26}, "sites": [["Rb", "1a", 0, 0, 0], ["U", "1b", 0, 0, 0.5], ["I", "2i", 0.6686, 0.4708, 0.8064], ["Br", "2i", 0.2066, 0.8717, 0.6513], ["Br", "2i", -0.0964, 0.6856, 0.2741], ["Br", "2i", 0.339, 0.2166, 0.3584], ["Br", "2i", 0.3636, 0.7802, 1.0282]], "relaxed_in": "r²SCAN+rVV10", "starting_structure": "a calculated one from the Alexandria database"}, "ground_state": {"method": "r²SCAN+rVV10", "program": "dft", "energy_above_hull_meV_per_atom": 36, "band_gap_eV": 1.27, "band_gap_with_spin_orbit_eV": 1.06, "magnetic_order": "antiferromagnetic"}, "notes_on_the_results": {"notes": ["HSE06 with spin–orbit coupling isn't set up here for magnets. The change that the coupling makes in r²SCAN+rVV10 would leave a gap of 1.96 eV, but what it does to this partly filled shell there needn't hold in HSE06.", "The remaining notes are on the crystal's structure and ground state.", "The crystal's relaxation moved far from the starting structure.", "The crystal's strongest bonds, judged by their lengths, formed layers before its relaxation, and now form a three-dimensional network.", "The spins lie 7.5 Å or more apart and hardly couple, so they would be paramagnetic at all but the lowest temperatures."]}, "run_times": {"this_property": ["HSE06 single point with band energies, 2 runs (24 atoms, 8 k-points, bands at 5 k-points, spin-polarised): 17 to 18 min each on 32 vCPUs (Intel Xeon).", "PBEsol+U single point, 2 runs (24 atoms, 4 k-points, spin-polarised): 55 to 62 s each on 4 vCPUs (Intel Xeon).", "PBEsol+U search for the lowest filling of the orbitals (24 atoms, 4 k-points, spin-polarised, light settings): 2.8 min on 4 vCPUs (Intel Xeon).", "Together these used 19 vCPU-hours."]}}